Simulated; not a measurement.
{"formula": "SrIrPtGa2", "space_group": "P4/nmm", "property": "plasma frequency and Fermi velocity", "method": {"name": "r²SCAN", "program": "The DFT code and BoltzTraP2 26.3.1", "known_error": "In our tests on 28 metals, its plasma frequencies missed the measured ones by 13% in the median and were mostly too high, most of all in the magnets Fe and FeSn, at 1.7 and 2.6 times the measured."}, "notes": ["BoltzTraP2 interpolated the bands from 276 irreducible k-points. The sums over the Fermi surface are at 300 K, without spin–orbit coupling. The plasma frequency is Drude's, unscreened. All electrons are taken to have one mean free path λ, which isn't calculated. Correlations that make electrons heavier are left out."], "caution": "The crystal's structure or ground state is in some doubt; see the notes after the results.", "structure": {"origin_choice": 2, "cell": {"a": 4.334, "c": 10.282}, "sites": [["Sr", "2c", 0.25, 0.25, 0.2501], ["Ir", "2c", 0.25, 0.25, 0.6274], ["Pt", "2a", 0.75, 0.25, 0], ["Ga", "2b", 0.75, 0.25, 0.5], ["Ga", "2c", 0.25, 0.25, 0.87]], "relaxed_in": "r²SCAN", "starting_structure": "a calculated one from the Open Quantum Materials Database"}, "values": {"plasma_frequency_eV": 4.29, "rms_fermi_velocity_1e5_m_per_s": 5.23, "resistivity_times_mean_free_path_1e-16_ohm_m2": 14.8, "lowest_plasma_frequency_eV": 3.45, "highest_plasma_frequency_eV": 4.66, "resistivity_times_mean_free_path_along_best_axis_1e-16_ohm_m2": 12.3, "resistivity_times_mean_free_path_along_worst_axis_1e-16_ohm_m2": 24.7}, "ground_state": {"method": "r²SCAN", "program": "dft", "energy_above_hull_meV_per_atom": 47, "magnetic_order": "none"}, "notes_on_the_results": {"notes": ["The plasma frequency is 4.66 eV in the ab plane and 3.45 along c, with a root mean square of 4.29. On their own k-mesh, these sums have 0.50 states per eV and atom at the Fermi level.", "The resistivity times λ is 12.3 × 10⁻¹⁶ Ω m² in the ab plane and 24.7 along c, with a harmonic mean of 14.8.", "The remaining notes are on the crystal's structure and ground state.", "Another structure of this formula, one from OQMD in space group P4/nmm too but with its atoms arranged differently, lies 42 meV per atom below the crystal."]}, "run_times": {"this_property": ["r²SCAN single point with band energies (10 atoms, 256 k-points, bands at 50 k-points): 36 s on 4 vCPUs (Intel Xeon).", "r²SCAN single point with band energies, 4 runs (10 atoms, 256 k-points): from 12 s to 42 s (both of those: bands at 320 k-points) on 16 vCPUs, summing to 97 s.", "BoltzTraP2, band interpolation and Boltzmann transport, 3 runs (10 atoms, 10 bands): from 5 s (50 irreducible k-points) to 5 s (276 irreducible k-points) on 4 vCPUs (AMD EPYC), summing to 15 s.", "Together these used 29 vCPU-minutes."]}}